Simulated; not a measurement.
{"material": "A free film of anatase (I4₁/amd) TiO2 with (001) faces, 6 layers of cations thick, in a 2×2 cell, at its crystal's own lattice, with 3 × (HF taken up) on each face of the cell", "series": ["A free film of anatase (I4₁/amd) TiO2 with (001) faces, 6 layers of cations thick, in a 2×2 cell, at its crystal's own lattice, with both faces ended alike. What changes is the ending.", "A free film of anatase (I4₁/amd) TiO2 with (001) faces, 6 layers of cations thick, in a 2×2 cell, at its crystal's own lattice, with n × (HF taken up) on each face of the cell. What changes is the number n."], "method": "Plane-wave PAW DFT in VASP 6.6.1, with static nuclei and a 600 eV cutoff, on a neutral periodic film of Ti24O48F6H6 with 14 Å of vacuum and a dipole correction. It was cut from the crystal's r²SCAN+rVV10 structure (indexed on a cell of 3.775, 3.775 and 9.530 Å at 90.0°, 90.0° and 90.0°), with a face of 7.549 × 7.549 Å at 90.0°. Energies are on a 1×2 k-mesh that is shifted off Γ. Levels are on a 2×2 one with Γ, which can miss a band's edge, and so are HSE06's energies, as differences from r²SCAN+rVV10's. One-shot HSE06 is HSE06's energy and levels on r²SCAN+rVV10's orbitals, without self-consistency. There is no vibrational energy, substrate or electrode. The learned potential PET-MAD, with an electrostatic term of ours, relaxed 608 arrangements of a face on 1 cut of the crystal, with the inside held, and then 48 whole films. With its steps, r²SCAN+rVV10 relaxed 6 structures, and this is the lowest that keeps the phase. The others ended +0.02, +0.05, +0.43, +0.44 and +0.48 eV from it. No larger cell was searched, and no other phase unless the film fell into it. Its cations were cut only as they can be in the face's smallest cell. Every atom was free, with no symmetry. The other functionals' values are single points on that structure and on its crystal's. By our own marks, a film keeps its phase if at most a twentieth of its middle layers' bonds break, as few are new, and as vectors they lie within 0.35 Å of the crystal's on average. A bond that moves by over 1.2 Å counts as broken.", "known_errors": ["We have no measured energy for this sort of ending.", "The crystals' ionisation energies in HSE06, one-shot or self-consistent, against 9 from photoemission on oxides and GaN: 7% off on average (our mark is 10%), and 3 are too large in size; the changes between them are 71% off (mark 50%), and 24 of 27 go the right way. This missed our marks.", "A search with twice the effort, from another seed, found a lower form, by over 0.02 J/m², in 3 of 34 films with an ending or moved ions that keep their phase. The largest gain was 0.09 J/m², or 8% of their mean surface energy.", "The records give the forms so found, but a film with no such start may have missed as much.", "With hydrogen on the faces, the levels depend on which of several nearly tied arrangements is lowest. In 33 of our first 94 watered films with several forms, those within 0.1 eV of each other differed by over 0.5 eV in the vacuum's step, and by up to 1.9 eV, or 30% of an ionisation energy.", "In PBEsol, Quantum ESPRESSO's energies for each area differ from VASP's by 1.1% on average, in 82 of our bare films.", "On average over the 83 of our bare TiO2 films that had both, one-shot HSE06 differs from self-consistent HSE06 by 1.2% in the energy for each area, -0.04 eV (-0.4%) in the ionisation energy and +0.40 eV (+10.1%) in the gap.", "All these functionals put the anatase, brookite and α-PbO₂-type crystals under rutile, but calorimetry has the first two 27 and 7 meV per cation over it (Ranade et al., 2002), so comparisons of TiO2's phases are biased against rutile."], "thickness_at_the_crystal's_density_nm": 1.43, "r²SCAN+rVV10_phase": "Of the 72 bonds that its middle has as cut, it has broken 0, and it has made 0 new. As vectors they lie 0.05 Å from the crystal's. The coordination there is 6.0. So it keeps its phase.", "energies": {"about": "The film's energy over that of its crystal and the gases, for the area of its two faces, so it's their mean. The cell takes up 6 HF, as free molecules at 0 K.", "surface_energy_J_per_m2": {"r²SCAN+rVV10": -0.217, "r²SCAN": -0.316, "PBEsol": -0.293, "LDA": -0.353, "one-shot HSE06": -0.275}, "the_compound's_usual_phase": "rutile (P4₂/mnm)", "the_film's_energy_over_that_phase's_crystal_and_the_gases_meV_per_cation": {"r²SCAN+rVV10": -68.7, "r²SCAN": -136.1, "PBEsol": -150.4, "LDA": -140.3, "one-shot HSE06": -172.0}, "its_own_crystal's_part_of_that_meV_per_cation": {"r²SCAN+rVV10": -4.3, "r²SCAN": -42.5, "PBEsol": -63.4, "LDA": -35.8, "one-shot HSE06": -90.5}, "coverage": "5.26 × (HF taken up) per nm²", "energy_of_the_change_from_the_bare_film_eV": {"for": "each (HF taken up)", "r²SCAN+rVV10": -1.87, "r²SCAN": -1.771, "PBEsol": -1.652, "LDA": -1.993, "one-shot HSE06": -1.612, "methods_agree_on_the_sign": "yes"}}, "r²SCAN+rVV10_stress": {"about": "The film's stress beyond its crystal's, as the mean of its two faces. It's positive where a face would shrink, and x is along the cell's first axis.", "surface_stress_N_per_m": {"xx": 0.11, "yy": 1.51, "xy": 0.0}}, "levels_eV": {"the_top's_vacuum_over_the_bottom's": {"r²SCAN+rVV10": 0.01, "r²SCAN": 0.01, "PBEsol": 0.0, "LDA": 0.0}, "about_the_edges": "Against the vacuum beside each face. The film's own edges are its last filled and first empty levels, wherever in the film they lie. The crystal's edges are those of the bulk, placed by the mean potential at the middle layers' cations, so they leave out surface states and confinement.", "the_film's_own_edges": {"r²SCAN+rVV10": {"top": {"ionisation_energy": 7.79, "electron_affinity": 5.21}, "bottom": {"ionisation_energy": 7.78, "electron_affinity": 5.21}, "gap": 2.58}, "one-shot HSE06": {"top": {"ionisation_energy": 8.5, "electron_affinity": 4.39}, "bottom": {"ionisation_energy": 8.5, "electron_affinity": 4.38}, "gap": 4.11}}, "the_crystal's_edges": {"r²SCAN+rVV10": {"top": {"ionisation_energy": 7.8, "electron_affinity": 5.26}, "bottom": {"ionisation_energy": 7.8, "electron_affinity": 5.25}, "gap": 2.55}, "one-shot HSE06": {"top": {"ionisation_energy": 8.5, "electron_affinity": 4.44}, "bottom": {"ionisation_energy": 8.49, "electron_affinity": 4.44}, "gap": 4.06}}, "change_in_the_crystal's_ionisation_energy_from_the_bare_film_as_the_faces'_mean": {"r²SCAN+rVV10": 0.58, "one-shot HSE06": 0.58, "methods_agree_on_the_sign": "yes"}}, "r²SCAN+rVV10_structure": {"about": "Coordinations are Hoppe's effective ones, with their weighted bond lengths. An anion's charge is Bader's, with its hydrogens'. A face's anions are those down to 1.2 Å under its outer layer of cations.", "space_group_within_0.05_A": "P1", "its_cut_leaves_two_like_faces": true, "the_crystal": {"coordination": 6.0, "bond_A": 1.945, "bader_charge_e": 2.36, "anions": ["16 O on 3 cations at 1.95 Å, -1.18 e"]}, "layers_of_cations_from_the_top": {"coordination": [5.2, 5.9, 6.0, 6.0, 5.9, 5.2], "bond_A": [1.908, 1.944, 1.945, 1.945, 1.944, 1.907], "bader_charge_e": [2.37, 2.36, 2.36, 2.36, 2.36, 2.37]}, "spacings_between_them_A": [2.367, 2.38, 2.384, 2.381, 2.367], "their_changes_from_the_crystal's_percent": [-0.7, -0.1, 0.0, -0.1, -0.6], "each_face's_anions_and_any_foreign_ones_inside": {"top": ["2 F on 1 cation at 1.84 Å, -0.69 e", "1 F on 2 cations at 2.02 Å, -0.76 e", "2 O on 2 cations at 1.82 Å, -1.07 e", "4 O on 3 cations at 1.95 Å, -1.18 e", "1 OH on 2 cations at 2.12 Å, -0.62 e", "1 OH2 on 1 cation at 2.12 Å, +0.08 e"], "bottom": ["2 F on 1 cation at 1.84 Å, -0.69 e", "1 F on 2 cations at 2.02 Å, -0.76 e", "2 O on 2 cations at 1.82 Å, -1.07 e", "4 O on 3 cations at 1.95 Å, -1.18 e", "1 OH on 2 cations at 2.12 Å, -0.62 e", "1 OH2 on 1 cation at 2.12 Å, +0.08 e"]}, "cell_A": [[7.549, 0.0, 0.0], [0.0, 7.549, 0.0], [0.0, 0.0, 30.1]], "fractional_positions": {"H": "0.9337 0.4568 0.7674; 0.7980 0.2999 0.7628; 0.1498 0.7636 0.7396; 0.4017 0.2420 0.2600; 0.0476 0.7054 0.2372; 0.1833 0.5487 0.2326", "O": "0.8094 0.4290 0.7608; 0.2391 0.7757 0.7167; 0.7590 0.7485 0.7109; 0.2583 0.2405 0.7105; 0.4925 0.5123 0.6879; 0.9984 0.4956 0.6837; 0.5016 0.9866 0.6835; 0.9968 0.0076 0.6833; 0.2486 0.4933 0.6342; 0.7451 0.5220 0.6325; 0.7497 0.9845 0.6303; 0.2496 0.0115 0.6301; 0.5067 0.2530 0.6060; 0.0102 0.7520 0.6053; 0.9889 0.2539 0.6052; 0.4855 0.7520 0.6049; 0.4946 0.5022 0.5538; 0.0015 0.5027 0.5527; 0.5033 0.0025 0.5526; 0.9949 0.0028 0.5524; 0.2485 0.2506 0.5267; 0.7480 0.7482 0.5264; 0.7482 0.2572 0.5261; 0.2487 0.7546 0.5259; 0.4984 0.2520 0.4743; 0.9980 0.7496 0.4739; 0.9983 0.2554 0.4734; 0.4987 0.7530 0.4734; 0.7516 0.0025 0.4476; 0.2464 0.0023 0.4475; 0.2505 0.5024 0.4474; 0.7456 0.5029 0.4461; 0.7345 0.2531 0.3950; 0.2603 0.2533 0.3949; 0.2381 0.7512 0.3946; 0.7566 0.7522 0.3942; 0.4991 0.9936 0.3698; 0.9991 0.0213 0.3698; 0.9947 0.4828 0.3675; 0.4982 0.5124 0.3658; 0.2463 0.9985 0.3166; 0.7512 0.0176 0.3165; 0.2480 0.5085 0.3162; 0.7421 0.4939 0.3121; 0.5069 0.7648 0.2894; 0.0076 0.2567 0.2890; 0.4897 0.2296 0.2832; 0.0590 0.5764 0.2392", "F": "0.1636 0.5033 0.7606; 0.7672 0.0600 0.7569; 0.7289 0.2526 0.6905; 0.9798 0.7526 0.3096; 0.0159 0.9450 0.2431; 0.4131 0.5018 0.2394", "Ti": "0.2440 0.4771 0.7024; 0.7513 0.9846 0.6995; 0.7443 0.5163 0.6960; 0.2522 0.0110 0.6913; 0.4923 0.5042 0.6197; 0.0014 0.5035 0.6196; 0.5078 0.0018 0.6178; 0.9918 0.0036 0.6177; 0.4987 0.2533 0.5399; 0.9992 0.7510 0.5396; 0.4976 0.7514 0.5395; 0.9979 0.2545 0.5394; 0.2493 0.2536 0.4605; 0.7475 0.2540 0.4604; 0.7490 0.7515 0.4604; 0.2479 0.7509 0.4603; 0.7570 0.0030 0.3823; 0.2412 0.0017 0.3822; 0.2510 0.5014 0.3804; 0.7421 0.5011 0.3803; 0.5018 0.9943 0.3086; 0.9938 0.4888 0.3040; 0.0007 0.0206 0.3005; 0.4935 0.5283 0.2976"}}, "run_times": ["a crystal's r²SCAN+rVV10 relaxation in VASP, with steps from PET-MAD, 2 runs (6 atoms): 218 to 370 s each on 8 vCPUs (AMD EPYC, Intel Xeon).", "a search of the faces with the learned potential PET-MAD, 5 runs (18 to 84 atoms): 114 to 676 s each on 16 vCPUs (AMD EPYC, Intel Xeon).", "a film's r²SCAN+rVV10 relaxation in VASP, with steps from PET-MAD (18 atoms): 314 s on 8 vCPUs (AMD EPYC).", "a film's r²SCAN+rVV10 relaxation in VASP, with steps from PET-MAD, 7 runs (84 atoms): 810 to 2,233 s each on 32 vCPUs (AMD EPYC, Intel Xeon).", "relaxations with the learned potential PET-MAD (84 atoms): 60 s on 8 vCPUs (AMD EPYC).", "a film's single points in VASP, in r²SCAN+rVV10, r²SCAN, PBEsol and the LDA, with Bader's charges by critic2 (84 atoms): 1,728 s on 32 vCPUs (AMD EPYC).", "a film's one-shot HSE06 single point in VASP, after one in r²SCAN+rVV10 (84 atoms): 2,001 s on 32 vCPUs (AMD EPYC).", "a crystal's single points in VASP, in r²SCAN+rVV10, r²SCAN, PBEsol and the LDA, with Bader's charges by critic2, 4 runs (6 to 24 atoms): 78 to 479 s each on 8 vCPUs (AMD EPYC).", "a crystal's one-shot HSE06 single point in VASP, after one in r²SCAN+rVV10 (24 atoms): 343 s on 16 vCPUs (AMD EPYC).", "a crystal's one-shot HSE06 single point in VASP, after one in r²SCAN+rVV10, 3 runs (6 atoms): 133 to 351 s each on 8 vCPUs (AMD EPYC).", "a film's single points in VASP, in r²SCAN+rVV10, r²SCAN, PBEsol and the LDA, with Bader's charges by critic2 (18 atoms): 399 s on 8 vCPUs (AMD EPYC).", "a film's one-shot HSE06 single point in VASP, after one in r²SCAN+rVV10 (18 atoms): 326 s on 16 vCPUs (AMD EPYC).", "a film's HSE06 single point in VASP, after one in r²SCAN+rVV10 (18 atoms): 4,119 s on 32 vCPUs (AMD EPYC).", "a crystal's HSE06 single point in VASP, after one in r²SCAN+rVV10 (6 atoms): 1,873 s on 16 vCPUs (AMD EPYC).", "a molecule's r²SCAN+rVV10 relaxation in VASP, and its single points in the other functionals (2 atoms): 496 s on 16 vCPUs (AMD EPYC)."]}